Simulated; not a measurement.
{"formula": "Y2PtGe2", "space_group": "C2/m", "property": "band gap", "method": {"name": "HSE06, without phonons or spin–orbit coupling", "program": "dft", "known_error": "In our tests HSE06 closed several narrow gaps, of up to 0.3 eV, and an optical one of 0.75 eV. A zero can also be false where the real crystal has a lower symmetry."}, "caution": "The crystal's structure or ground state is in some doubt; see the notes after the results.", "structure": {"cell": {"a": 10.455, "b": 4.337, "c": 10.4, "beta": 117.64}, "sites": [["Y", "4i", 0.0132, 0, 0.3301], ["Y", "4i", 0.1891, 0, 0.1129], ["Pt", "4i", 0.2701, 0, 0.6642], ["Ge", "4i", 0.357, 0, 0.4461], ["Ge", "4i", 0.4775, 0, 0.1133]], "relaxed_in": "r²SCAN", "starting_structure": "a calculated one from the Alexandria database"}, "values": {"band_gap_eV": 0.0}, "ground_state": {"method": "r²SCAN", "program": "dft", "energy_above_hull_meV_per_atom": 20, "band_gap_eV": 0.0, "band_gap_with_spin_orbit_eV": 0.0, "magnetic_order": "ferromagnetic", "kind_of_order_is_decided_in_this_method": false}, "notes_on_the_results": {"notes": ["Neither spin has a gap at the Fermi level in HSE06.", "The remaining notes are on the crystal's structure and ground state.", "The magnetic order is undecided, since the lowest states are too close to rank with confidence. DFT often gives a metal weak moments that the real one lacks, so this one's may not be real."]}, "run_times": {"this_property": ["HSE06 single point with band energies (10 atoms, 100 k-points, bands at 11 k-points, spin-polarised): 1.7 min on 16 vCPUs (AMD EPYC)."]}}